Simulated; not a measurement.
{"formula": "SiO2", "space_group": "Cc", "property": "refractive index and optical absorption", "method": {"name": "r²SCAN by independent particles, moved to HSE06's gap, without excitons, local fields, phonons or spin–orbit coupling", "program": "dft", "known_error": "In our tests on 54 crystals with direct gaps over 1.2 eV, it missed the refractive index measured below the gap by 3% on average, while Abbe numbers were about a quarter too high, and absorption near the edge was often only half the measured."}, "notes": ["The onsets share the error of HSE06's gap. In our tests on 19 crystals other than halides to which it gave over 6 eV, HSE06 missed the measured gap, mostly an edge of absorption, by 0.65 eV on average, and was usually too narrow.", "The remaining notes are on the crystal's structure and ground state.", "The gap in r²SCAN is typically 20 to 30% too narrow, by our tests."], "caution": "The crystal's structure or ground state is in some doubt; see the notes after the results.", "values": {"refractive_index_at_long_wavelengths": 1.45, "electronic_permittivity": 2.1, "refractive_index_at_589_nm": 1.46, "birefringence_at_long_wavelengths": 0.006, "birefringence_at_589_nm": 0.006, "abbe_number": 90, "onset_of_direct_absorption_at_1_per_μm_eV": 9.2, "onset_above_band_gap_eV": 1.7, "onset_of_direct_absorption_at_10_per_μm_eV": 9.56, "direct_absorption_at_589_nm_per_μm": 0, "efficiency_of_an_ideal_solar_cell_0.5_μm_thick_by_direct_absorption_percent": 0.0}, "measured": ["Measured on SiO2 (α-quartz, P3121): electronic permittivity 2.4.", "Measured on SiO2 (amorphous): electronic permittivity 2.13 (293 K, square of refractive index).", "Measured on SiO2 (amorphous): electronic permittivity 2.13.", "Measured: refractive index 1.47 (tridymite, at 589 nm, average over directions).", "Measured: size of the birefringence 0.004 (tridymite (monoclinic), at 589 nm)."], "structure": {"cell": {"a": 5.057, "b": 8.607, "c": 8.279, "beta": 91.99}, "sites": [["Si", "4a", 0, 0.1255, 0], ["Si", "4a", 0.0026, 0.2103, 0.6257], ["O", "4a", 0.2988, 0.1554, 0.0672], ["O", "4a", 0.3003, 0.2716, 0.6038], ["O", "4a", 0.4401, 0.4424, 0.0177], ["O", "4a", 0.4638, 0.3282, 0.3129]], "relaxed_in": "r²SCAN", "starting_structure": "a calculated one from the Materials Project"}, "ground_state": {"method": "r²SCAN", "program": "dft", "energy_above_hull_meV_per_atom": 8, "magnetic_order": "none"}, "notes_on_the_results": {"notes": ["Every transition is moved up by 1.15 eV, which makes the least direct gap 7.50 eV, as in HSE06. That is also its band gap.", "The transition across r²SCAN's least direct gap, at Γ, is forbidden or nearly so: its Kane energy 2|p|²/m is under 0.01 eV. The first transition at that point whose mean Kane energy is 1 eV or more lies 1.76 eV higher.", "Direct absorption that is under 1 per μm, but can still matter in a thick piece, begins at the least direct gap of 7.50 eV.", "The polarisations' onsets lie close together: their spread, from where one reaches 1 per μm to where all do, is 0.02 eV.", "Up to 15 eV, the mean ε₂, smoothed, has a peak of 2.7 at 12.1 eV.", "The remaining notes are on the crystal's structure and ground state.", "The crystal lies 8 meV per atom above another structure of this formula, a measured one (COD 9005017) in space group P3_221."]}, "run_times": {"this_property": ["HSE06 single point with band energies (12 atoms, 30 k-points, bands at 1 k-point): 21 s on 16 vCPUs (AMD EPYC).", "r²SCAN single point with independent-particle optics, 2 runs (12 atoms, 108 k-points): 14 s (1 k-point for the optics, 27 empty bands) and 97 s (41 empty bands) on 4 vCPUs (AMD EPYC).", "Together these used 13 vCPU-minutes."]}}